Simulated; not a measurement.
{"formula": "Ni3PtO", "space_group": "Pm-3m", "property": "magnetocrystalline anisotropy and orbital moments", "method": {"name": "r²SCAN with spin–orbit coupling, in the projected form, by second variation, summed by tetrahedra, without the spins' canting", "program": "dft", "known_error": "On 20 ferromagnetic metals in our tests, given their measured structures and orders, it had the measured easy direction for 16 and the anisotropy constant within a factor of two for 10, but another order can reverse its sign. r²SCAN has no unique form for spins that can tilt. On 60 random magnets with small cells, in the DFT code but with smearing, older PAW data and coarser k-meshes, the spin–orbit part in its multicollinear form, which we trust less, differed from the projected form's by a median of 21%, and had the other sign for 6."}, "notes": ["With so heavy an element, second variation can be a third off a self-consistent result.", "The anisotropy is for 0 K, and includes the dipolar energy. We haven't tested the orbital moments against measurements.", "The remaining notes are on the crystal's structure and ground state.", "r²SCAN can give a metal moments that are too large, or that the real one lacks, and can choose the wrong order."], "caution": "The crystal's structure or ground state is in some doubt; see the notes after the results.", "values": {"anisotropy_constant_MJ_per_m3": -4.29, "anisotropy_energy_meV_per_magnetic_atom": -0.5, "easy_plane_at_right_angles_to": "c", "direction_is_clear_of_the_k_point_error": true, "field_that_turns_it_out_of_the_plane_T": 50, "spin_magnetisation_T": 0.21, "orbital_moments_μB": {"spins along c": {"Ni": 0.024, "Pt": 0.012}, "spins along a": {"Ni": 0.031, "Pt": 0.069}}}, "structure": {"cell": {"a": 3.833}, "sites": [["Ni", "3c", 0, 0.5, 0.5], ["Pt", "1a", 0, 0, 0], ["O", "1b", 0.5, 0.5, 0.5]], "relaxed_in": "r²SCAN", "starting_structure": "a calculated one from the Alexandria database"}, "ground_state": {"method": "r²SCAN", "program": "dft", "energy_above_hull_meV_per_atom": 264, "magnetic_order": "ferrimagnetic"}, "notes_on_the_results": {"notes": ["In the calculated order, spins are opposed in 2/3 of the Ni–Ni pairs at 2.71 Å and in none at 3.83 Å. The real crystal's pattern can be another.", "Spin–orbit coupling is added to the collinear state by second variation. In r²SCAN the spin moments within atomic spheres are Ni 0.86 and −0.75; Pt 0.14 μB.", "The spins lie in the plane at right angles to c. Along c they cost 0.50 meV per magnetic atom more, so K = −4.29 MJ/m³, to within about 0.15 from the k-points and how they are summed. The order has less symmetry than the crystal, and these directions are for one of its domains.", "In meV per magnetic atom, the energy along a less that along c is made of −0.46 from spin–orbit coupling in second variation with smearing, −0.04 from removing the smearing and −0.01 from the dipolar fields between the atoms (without a sample's shape). Half the change in each element's spin–orbit energy is Ni −0.28, Pt −0.13, O +0.00. That splits what two elements cause together equally between them, and would add up to the first part if second order were exact.", "Orbital moments are means over a site's atoms, projected on orthogonalised (Löwdin) atomic orbitals, in second variation, and positive where parallel to the atom's spin.", "As a magnet it has no easy axis, and so no magnetic hardness.", "The dipolar part is summed over the spin density of the run without spin–orbit coupling. It leaves out each atom's field on itself, taking an atom to be all the points that lie nearest to it.", "In its projected form, r²SCAN sees the spin density only along the direction that is being tested, so a tilt of the spins away from that direction has no exchange field. Symmetry lets the spins cant when they lie along some of these directions. The projected form leaves out the energy of that canting, which can exceed the whole anisotropy, and reverse its sign.", "The finest k-mesh has 18,522 points. The directions' energies are summed on it by tetrahedra, which have no smearing but converge more slowly with the k-mesh. The density, the spin and orbital moments and the elements' shares have a Gaussian smearing of 0.1 eV. The PAW data and the cutoff, of 627 eV, are the defaults of the DFT code.", "The remaining notes are on the crystal's structure and ground state.", "In its magnetic order, a distortion strains the crystal by up to 0.6%, which is averaged out in the structure that is given."]}, "run_times": {"this_property": ["r²SCAN single point (5 atoms, 686 k-points, spin-polarised): 35 s on 4 vCPUs (Intel Xeon).", "NumPy and SciPy, dipolar sum over the spin density: 5 s on 4 vCPUs (Intel Xeon).", "r²SCAN single point with force-theorem magnetic anisotropy, continued from the converged state, 2 runs (5 atoms, 686 k-points, spin-polarised): 4.3 min (5,488-point k-mesh for the non-self-consistent bands) and 8.0 min (18,522-point k-mesh for the non-self-consistent bands) on 4 vCPUs (Intel Xeon).", "Together these used 52 vCPU-minutes."]}}